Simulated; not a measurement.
{"formula": "PdAg5Au2", "space_group": "Cm", "property": "optical response and colour of a metal", "method": {"name": "r²SCAN", "program": "dft", "known_error": "In our tests on 21 metals, its reflectance near 633 nm missed the measured one by 4 percentage points in the median, but by 19 to 28 in copper, TiN and AuAl₂, and in an earlier test by 38 in VN."}, "notes": ["The spectrum is that of independent particles, without local fields or spin–orbit coupling. The free electrons' damping isn't calculated, but taken as 0.1 eV. The transitions between bands are smeared by 0.1 eV, and their lifetimes, which would smooth peaks and dips, are left out.", "A reflectance is a flat surface's at normal incidence, and the colour is that of its mirror reflection in daylight. They and ε are means over polarisations. The film is free-standing and has that mean ε, and the sunlight is AM1.5G. The sphere is far smaller than the wavelength, and a value for a range is a mean over photon energy.", "r²SCAN puts the filled d bands of Ag and Au too high, so any transitions from them begin too low, in a true metal by some tenths of an eV.", "The lowest plasmon is taken as the first energy at which ε₁ rises through zero with an ε₂ under 2, or under 5 if that zero is sharp.", "The remaining notes are on the crystal's structure and ground state.", "The crystal lies 11 meV per atom above another structure of this formula, one from Alexandria in space group Pbam."], "structure": {"cell": {"a": 9.528, "b": 5.748, "c": 4.973, "beta": 90.04}, "sites": [["Pd", "2a", 0, 0, 0], ["Ag", "2a", 0.2499, 0, 0.6695], ["Ag", "4b", 0.0015, 0.2475, 0.4991], ["Ag", "4b", 0.2509, 0.2488, 0.1663], ["Au", "2a", 0.5012, 0, 0.9993], ["Au", "2a", 0.7531, 0, 0.6679]], "relaxed_in": "r²SCAN", "starting_structure": "a calculated one from the Alexandria database"}, "values": {"unscreened_plasma_energy_of_free_electrons_eV": 6.78, "least_unscreened_plasma_energy_over_polarisations_eV": 6.53, "polarisation_of_plasmon_and_onset": "none, as they are those of the mean ε", "lowest_plasmon_eV": null, "interband_onset_eV": null, "reflectance_percent": {"450 nm": 54, "550 nm": 65, "633 nm": 72, "650 nm": 73}, "permittivity_at_633_nm": {"ε1": -11, "ε2": 8.7}, "interband_ε2": {"0.5 eV": 116, "0.75 eV": 41, "1 eV": 16, "1.25 eV": 8.0, "1.5 eV": 7.1, "2 eV": 8.0, "3 eV": 6.3, "5 eV": 4.1}, "plasmonic_quality_−ε1/ε2_at_633_nm": 1.3, "colour_CIELAB": {"L*": 85, "a*": 0, "b*": 11, "C*": 11}, "sunlight_absorbed_by_an_opaque_piece_percent": 23, "daylight_through_a_10_nm_film_percent": 41, "width_of_hyperbolic_range_eV": 0.0, "absorption_of_a_small_sphere_in_water_um2_per_um3": {"400 to 700 nm": 31, "700 to 1350 nm": 2.7}, "mean_interband_ε2_from_800_to_2500_nm": 28}, "ground_state": {"method": "r²SCAN", "program": "dft", "energy_above_hull_meV_per_atom": 11, "magnetic_order": "none"}, "notes_on_the_results": {"notes": ["The free electrons' plasma energy is 6.78 eV (7.1 at 6° from c, 6.7 nearly perpendicular to the bc plane and 6.5 along b). The mean ε₁ first rises through zero at 6.46 eV, but with an ε₂ of 2.7 that is too damped to count as a plasmon. With such a loss a zero counts only if its width is under a fifth of its energy, and this one's width is more than that energy. The mean ε has no plasmon up to 24 eV.", "The mean ε₂ of the transitions between bands is already over 1 at 0.3 eV, the lowest energy that is looked at, so no onset is given.", "At 633 nm, depending on the polarisation, the reflectance runs from 70 to 74%, a contrast of 4 points.", "The absorption of a small sphere of it in water has no strong, clear peak between 0.5 and 5 eV, but rises to 95 μm² per μm³ by 5 eV. The sphere's plasmon needs ε₁ near −3.5 and a small ε₂.", "From 6.30 eV to 6.66 eV, ε₁ is negative for one polarisation and positive for another. But to count as hyperbolic it has to be larger in size than ε₂ in both, and no such range is 0.05 eV wide. Within that stretch it comes nearest at 6.46 eV, where ε is −0.15 + 2.7i at 3° from a and 0.14 + 2.7i nearly perpendicular to the ab plane."]}, "run_times": {"this_property": ["r²SCAN single point with independent-particle optics (8 atoms, 480 k-points, 240-point k-mesh for the optics, 124 bands, k·p interpolation between the k-points): 3.2 min on 4 vCPUs (AMD EPYC)."]}}